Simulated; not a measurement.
{"formula": "HoRh3C", "space_group": "Pm-3m", "property": "Seebeck coefficient against doping and temperature", "of": {"carriers": "electrons"}, "method": {"name": "Boltzmann equation at a constant relaxation time, on HSE06's bands without spin–orbit coupling, as our own script fitted them to its levels and r²SCAN's", "program": "Our DFT code and BoltzTraP2 26.3.1", "known_error": "In our tests on five undoped semimetals at 300 K, it had the wrong sign in two, and missed the measured coefficients by 8 to 79 μV/K, while it gave another, Fe₂VAl, a false gap of about 1 eV. In later tests with our DFT code on ScAs and WSi₂, whose bands overlap by over 1 eV, it had the right signs, and missed their small coefficients by up to 7 μV/K. Our only test on a doped crystal whose bands overlap by over 0.1 eV in r²SCAN was Cu₃SbSe₄, which is really a semiconductor, and there it missed measured coefficients by up to 370 μV/K. Those tests were with spin–orbit coupling."}, "notes": ["Each mass is that of one parabolic band with as many electrons and the same conductivity or Seebeck coefficient. Those are of the electrons alone, and count the undoped crystal's own among them.", "While one sign of carrier conducts, the coefficient depends on how the relaxation time changes with energy, and not on its length. The second set of values has scattering in proportion to the density of states, which in doped crystals missed measurements by more, nearly always falling short, and sometimes had the wrong sign. Among undoped semimetals it had the measured sign in CoSi, NbP, NbAs, TaAs and ScAs, but on r²SCAN's bands not in Fe₂VAl.", "Doping only moves the Fermi level in the static crystal's bands, which is crude at 10²¹ per cm³. Phonon drag and polarons are left out, and whether the crystal can be so doped or so heated isn't calculated.", "The remaining notes are on the crystal's structure and ground state.", "Ho is calculated as trivalent, with its 4f electrons held in the core, so their moment and levels are left out. Its PAW file is pslibrary's, regenerated with an added f projector that was set by agreement with VASP."], "caution": "Some of these results are doubtful; see the notes after them.", "values": {"net_doping_per_cm3": [1e+18, 1e+19, 1e+20, 1e+21], "seebeck_coefficient_microvolt_per_K": {"300 K": [-5, -5, -6, -11], "600 K": [4, 4, -1, -20], "900 K": [36, 36, 28, -18]}, "seebeck_coefficient_with_scattering_by_density_of_states_microvolt_per_K": {"300 K": [11, 11, 9, 2], "600 K": [33, 33, 29, 9], "900 K": [42, 42, 40, 24]}, "conductivity_over_relaxation_time_1e18_per_ohm_m_s": {"300 K": [85, 85, 86, 110], "600 K": [90, 90, 90, 110], "900 K": [100, 100, 100, 110]}, "undoped_seebeck_coefficient_microvolt_per_K": {"300 K": -4, "600 K": 4, "900 K": 37}, "undoped_seebeck_coefficient_with_scattering_by_density_of_states_microvolt_per_K": {"300 K": 11, "600 K": 33, "900 K": 42}, "undoped_conductivity_over_relaxation_time_1e18_per_ohm_m_s": {"300 K": 85, "600 K": 90, "900 K": 100}, "undoped_carriers_of_each_sign_per_cm3": {"300 K": 6.2e+20, "600 K": 6.3e+20, "900 K": 7e+20}, "fermi_level_above_the_conduction_band_bottom_eV": {"300 K": [0.22, 0.22, 0.24, 0.38], "600 K": [0.22, 0.22, 0.23, 0.38], "900 K": [0.21, 0.21, 0.23, 0.37]}, "conductivity_mass_in_electron_masses": {"300 K": [0.66, 0.66, 0.67, 0.7], "600 K": [0.67, 0.67, 0.68, 0.72], "900 K": [0.69, 0.69, 0.7, 0.74]}, "seebeck_mass_in_electron_masses": {"300 K": [1.2, 1.2, 1.2, 1.2], "600 K": [1.2, 1.2, 1.2, 1.2], "900 K": [1.2, 1.2, 1.2, 1.2]}, "highest_power_factor_over_relaxation_time_1e10_W_per_m_K2_s": {"300 K": 1.4, "600 K": 4.2, "900 K": 3.5}, "doping_at_that_power_factor_per_cm3": {"300 K": 1e+21, "600 K": 1e+21, "900 K": 1e+21}, "seebeck_coefficient_at_that_power_factor_microvolt_per_K": {"300 K": -11, "600 K": -20, "900 K": -18}, "overlap_of_these_bands_eV": 1.39}, "structure": {"cell": {"a": 4.136}, "sites": [["Ho", "1a", 0, 0, 0], ["Rh", "3c", 0, 0.5, 0.5], ["C", "1b", 0.5, 0.5, 0.5]], "relaxed_in": "r²SCAN", "starting_structure": "a calculated one from the Materials Project"}, "ground_state": {"method": "r²SCAN", "program": "our DFT code", "energy_above_hull_meV_per_atom": 20, "magnetic_order_without_4f_moments": "none"}, "notes_on_the_results": {"notes": ["The bands are r²SCAN's, corrected by a fit to HSE06's own levels at 98 k-points. Near the edges the fit misses a point that is left out of it by about 9 meV, on average.", "The bands have an overlap of 1.39 eV, against an overlap of 1.32 eV in r²SCAN. A narrow gap or an overlap can change much with the method, and these results with it. The 4f electrons of Ho are held in the core. That leaves out their moments, which would scatter the carriers, and their levels, which may lie in the gap and trap them.", "Within 0.3 eV of their bottom, the conduction bands have minima at Γ (one valley, shared by 2 bands).", "These bands leave out spin–orbit coupling, which our DFT code can't give with the PAW files that we made to hold 4f in the core. It would change the coefficient wherever it splits or moves a band's edge, and may well split the electrons', which several bands share. In VASP's r²SCAN, the bands have an overlap of 1.05 eV with it, and an overlap of 1.30 eV without.", "BoltzTraP2 interpolated the bands from 672 k-points that symmetry leaves distinct, and misses further points in and around the overlap by about 4 meV.", "If the real crystal has a gap, even HSE06 may leave it too narrow or closed, since the structure was relaxed without one, which can move the bonds that set it.", "The undoped crystal's own electrons and holes change the coefficient by 10 μV/K or more up to 10²¹ per cm³ at 300 K, up to 10²¹ at 600 K and up to 10²¹ at 900 K, and the second set's often at heavier doping and lower temperature too. Those values, of which some even have their sign reversed, hang on the overlap, and on giving electrons and holes the same relaxation time.", "The undoped values hang on the overlap, and the coefficient above all on the assumption that electrons and holes have the same relaxation time. At 300 K the two sets disagree even in its sign, so the bands alone don't settle it.", "The highest power factor is sought among the dopings of 10¹⁷ to 10²¹ per cm³ that give the coefficient the carriers' own sign, and leave the Fermi level within 0.5 eV of the overlap. At 300, 600 and 900 K it is still rising at one of those limits. At 300, 600 and 900 K its coefficient is under 100 μV/K in size, so the carriers' own conduction of heat would leave a poor thermoelectric."]}, "run_times": {"this_property": ["Our DFT code, r²SCAN single point with band energies, 8 runs (5 atoms, 686 k-points): from 7 s (bands at 8 k-points) to 17 s (bands at 257 k-points) on 4 vCPUs (Intel Xeon), summing to 93 s.", "Gaussian-process model of a hybrid's correction to the bands, 5 runs: 2 s each on 4 vCPUs (AMD EPYC), summing to 10 s.", "Our DFT code, HSE06 single point with band energies, 4 runs (5 atoms, 5×5×5 k-mesh, light settings): from 70 s (bands at 28 k-points) to 1.9 min (bands at 20 k-points) on 16 vCPUs, summing to 6.2 min.", "BoltzTraP2, band interpolation and Boltzmann transport (5 atoms, 9 bands, 672 irreducible k-points): 47 s on 4 vCPUs (AMD EPYC).", "BoltzTraP2, band interpolation and search for valleys (5 atoms, 9 bands, 672 irreducible k-points): 41 s on 4 vCPUs (AMD EPYC).", "Together these used 1.9 vCPU-hours."]}}